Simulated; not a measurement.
{"formula": "Ba2MgFe2B2P4O18", "space_group": "P1", "property": "band gap", "method": {"name": "HSE06, without phonons or spin–orbit coupling", "program": "dft", "known_error": "In our tests on 44 magnetic insulators of 3d metals, HSE06 missed the measured gap, mostly an edge of absorption, by 0.7 eV on average, and was usually too wide."}, "notes": ["The least direct gap is taken within one spin.", "Excitations within a partly filled d shell can absorb light far below this gap.", "Coordinates of k are in the reciprocal axes of the conventional cell.", "The remaining notes are on the crystal's structure and ground state.", "r²SCAN+U can choose the wrong magnetic order, or give one to a crystal that really has none."], "values": {"band_gap_eV": 3.96, "gap_type": "between opposite spins", "valence_top_at": "zone-boundary point k = (0.5, 0.5, 0)", "conduction_bottom_at": "zone-boundary point k = (0, 0.5, 0.5)", "least_direct_gap_eV": 4.3, "least_direct_gap_at": "zone-boundary point k = (0.5, 0.5, 0)", "sizes_of_the_largest_moments_within_atomic_spheres_μB": {"Fe": 3.41}}, "structure": {"cell": {"a": 5.329, "b": 8.154, "c": 8.214, "alpha": 89.59, "beta": 87.66, "gamma": 80.48}, "sites": [["Ba", "1a", 0, 0, 0], ["Ba", "1a", 0.4444, 0.2388, 0.6248], ["Mg", "1a", 0.4607, 0.3186, 0.102], ["Fe", "1a", 0.2207, 0.6213, 0.3102], ["Fe", "1a", 0.9804, 0.9219, 0.52], ["B", "1a", 0.6078, 0.6641, 0.0547], ["B", "1a", 0.8362, 0.5755, 0.5726], ["P", "1a", 0.4982, 0.9347, 0.2516], ["P", "1a", 0.5194, 0.8225, 0.7483], ["P", "1a", 0.9257, 0.4184, 0.8805], ["P", "1a", 0.9403, 0.3085, 0.3673], ["O", "1a", 0.174, 0.3156, 0.9337], ["O", "1a", 0.1976, 0.3664, 0.3227], ["O", "1a", 0.2402, 0.8741, 0.2873], ["O", "1a", 0.274, 0.9292, 0.6962], ["O", "1a", 0.4566, 0.5595, 0.1284], ["O", "1a", 0.4553, 0.0712, 0.1212], ["O", "1a", 0.4573, 0.7682, 0.9256], ["O", "1a", 0.5909, 0.6614, 0.6452], ["O", "1a", 0.6142, 0.987, 0.4029], ["O", "1a", 0.6896, 0.7868, 0.1701], ["O", "1a", 0.7108, 0.3147, 0.889], ["O", "1a", 0.7354, 0.9251, 0.7432], ["O", "1a", 0.7555, 0.4555, 0.455], ["O", "1a", 0.8093, 0.2576, 0.2219], ["O", "1a", 0.855, 0.5811, 0.9803], ["O", "1a", 0.9844, 0.4689, 0.701], ["O", "1a", 0.9907, 0.1713, 0.4977], ["O", "1a", 0.9929, 0.6785, 0.4988]], "relaxed_in": "r²SCAN+U (U = 2.5 eV on Fe)", "starting_structure": "a calculated one from the Materials Project"}, "ground_state": {"method": "r²SCAN+U", "program": "dft", "energy_above_hull_meV_per_atom": 10, "band_gap_eV": 3.19, "magnetic_order": "ferrimagnetic"}, "notes_on_the_results": {"notes": ["The valence top is in the spin of the positive moments, and the conduction bottom in the other."]}, "run_times": {"this_property": ["HSE06 single point with band energies (29 atoms, 18 k-points, bands at 6 k-points, spin-polarised): 3.3 min on 16 vCPUs (AMD EPYC)."]}}